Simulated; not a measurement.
{"formula": "TiNb5C5", "space_group": "C2/m", "property": "relaxed structure and formation energy", "method": {"name": "r²SCAN", "program": "dft", "known_error": "On alloys and other crystals with few anions or none in our tests, it missed measured formation enthalpies by 0.05 eV per atom and volumes by 1.5% on average. Its competing phases and elements may have used any of our builds. Put on one zero, their energies agreed within 0.13 meV per atom in nine of ten, but about one magnetic run in fifty ended in another state."}, "notes": ["A learned potential took the relaxation's first steps, and DFT finished it. No distortion of lower symmetry was looked for, except any that an order of spins or orbitals brings, so the crystal may be unstable against one.", "The hull is built from a list of measured and predicted phases of these elements, in the same method. Most of those were relaxed by a learned potential and then loosely by DFT, which in a few left the potential's cell as it was.", "In our tests the cohesive energies of 22 transition metals missed by 0.4 eV per atom on average, and a compound carries its elements' errors in proportion.", "The states at the Fermi level are averaged over about 0.1 eV.", "A label such as Nb1 counts that element's sites, in the structure's order.", "The formation energy is relative to ω-Ti (lower in r²SCAN than its usual form), bcc Nb and graphite.", "Our list of phases has no other structure of this formula, so none was compared."], "structure": {"cell": {"a": 9.891, "b": 4.473, "c": 6.256, "beta": 108.84}, "sites": [["Ti", "2a", 0, 0, 0], ["Nb", "2c", 0, 0, 0.5], ["Nb", "4i", 0.3269, 0, 0.6708], ["Nb", "4i", 0.3297, 0, 0.1607], ["C", "2b", 0, 0.5, 0], ["C", "4i", 0.164, 0, 0.331], ["C", "4i", 0.1671, 0, 0.8362]], "relaxed_in": "r²SCAN", "before_relaxation": {"source": "a calculated one from the Alexandria database", "space_group": "C2/m", "cell": {"a": 9.939, "b": 4.492, "c": 6.285, "beta": 108.74}, "sites": [["Ti", "2a", 0, 0, 0], ["Nb", "2c", 0, 0, 0.5], ["Nb", "4i", 0.3262, 0, 0.6703], ["Nb", "4i", 0.33, 0, 0.1603], ["C", "2b", 0, 0.5, 0], ["C", "4i", 0.1635, 0, 0.3305], ["C", "4i", 0.1666, 0, 0.8362]]}}, "values": {"formation_energy_eV_per_atom": -0.718, "energy_above_hull_meV_per_atom": 31, "cohesive_energy_eV_per_atom": 7.53, "band_gap_eV": 0.0, "states_at_fermi_level_per_eV_per_atom": 0.33, "unenhanced_sommerfeld_coefficient_mJ_per_K2_per_mol_of_atoms": 0.79, "density_g_per_cm3": 7.26, "volume_Å3_per_atom": 11.91, "magnetic_order": "none", "dimensions_of_bonding": 3, "is_polar": false, "nearest_neighbours_Å": {"Nb–C": 2.14, "Ti–C": 2.18}, "neighbours": {"Ti": "6 C (2 at 2.18, 2 at 2.21 and 2 at 2.24 Å) and 12 Nb (2 at 3.09, 2 at 3.13 and 8 at 3.15 Å) [TiC₆ octahedron]", "Nb1": "4 C (2 at 2.20 and 2 at 2.22 Å), 10 Nb (2 at 3.06, 4 at 3.17 and 4 at 3.20 Å) and 2 Ti at 3.13 Å", "Nb2": "5 C (1 at 2.15, 2 at 2.21 and 2 at 2.24 Å), 10 Nb at 3.06 to 3.21 Å and 2 Ti at 3.15 Å", "Nb3": "5 C (1 at 2.14, 2 at 2.22 and 2 at 2.24 Å), 9 Nb at 3.06 to 3.21 Å and 3 Ti (1 at 3.09 and 2 at 3.15 Å)", "C1": "4 Nb (2 at 2.21 and 2 at 2.22 Å) and 2 Ti at 2.24 Å", "C2": "1 Ti at 2.18 Å and 5 Nb at 2.20 to 2.24 Å", "C3": "5 Nb at 2.14 to 2.24 Å and 1 Ti at 2.21 Å"}, "lowest_mixture_of_other_formulas": [{"formula": "Nb6C5", "space_group": "P3_112", "share_of_atoms": 0.833, "formation_energy_eV_per_atom": -0.702, "structure_is_by_analogy": true}, {"formula": "Ti6C5", "space_group": "C2/m", "share_of_atoms": 0.167, "formation_energy_eV_per_atom": -0.984, "structure_is_from": "Alexandria"}], "energy_above_that_mixture_meV_per_atom": 31}, "notes_on_the_results": {"notes": ["Through its 6 C, Ti shares edges with 12 Nb, and corners with 2 Ti (Ti–C–Ti 180°) and 4 Nb. Through its 4 C, Nb1 shares edges with 2 Ti and 2 Nb, and corners with 12 Nb (Nb–C–Nb 91 to 180°). Through its 5 C, Nb2 shares edges with 2 Ti and 6 Nb, and corners with 2 Ti and 7 Nb (Nb–C–Nb 92 to 180°). Through its 5 C, Nb3 shares edges with 3 Ti and 5 Nb, and corners with 9 Nb (Nb–C–Nb 91 to 180°).", "No lower state came from starting with parallel spins."]}, "run_times": {"relaxation_and_ground_state": ["The learned potential PET-MAD, first guess at the structure, which DFT may not use (11 atoms): 17 s on 4 vCPUs (AMD EPYC).", "r²SCAN single point, 2 runs (11 atoms): 10 s (240 k-points, light settings) and 14 s (72 k-points, spin-polarised) on 4 vCPUs (AMD EPYC).", "r²SCAN single point, 3 runs (11 atoms): from 7 s (240 k-points, spin-polarised, light settings) to 10 s (784 k-points) on 16 vCPUs (AMD EPYC), summing to 24 s.", "r²SCAN relaxation (11 atoms, 288 k-points, 6 steps): 14 s on 16 vCPUs (AMD EPYC).", "r²SCAN single point with band energies (11 atoms, 405 k-points, bands at 463 k-points): 15 s on 16 vCPUs (AMD EPYC).", "Together these used 17 vCPU-minutes."]}}